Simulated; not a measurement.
{"formula": "LaCrMnC2", "space_group": "I-4m2", "property": "magnetic ground state among collinear orders", "method": {"name": "r²SCAN", "program": "dft", "known_error": "On metals of V to Ni other than oxides and halides in our tests, it told rightly whether a magnet has a net moment or is an antiferromagnet in 82 of 96, made strong magnets' net moments 14% too large on average, and gave moments to 13 of 22 that have no magnetic order. Its competing phases and elements may have used any of our builds. Put on one zero, their energies agreed within 0.13 meV per atom in nine of ten, but about one magnetic run in fifty ended in another state."}, "notes": ["The moments are spins alone, and a site's is that within a sphere whose radius is about 0.4 of its atom's shortest bond.", "The polarisation is averaged over about 0.1 eV.", "Moments that are too large can reverse the polarisation's sign, as they do in iron.", "r²SCAN puts the magnetic metals Cr, Fe and Co too low in energy beside many of their compounds, so one that has been made can seem unstable, most of all where that element is among its competing phases.", "In our tests r²SCAN made most magnetic metals' net moments too large, a few by over half. A weak moment can be several times too large, and even a large one may not be real."], "caution": "Some of these results are doubtful; see the notes after them.", "structure": {"cell": {"a": 3.436, "c": 11.14}, "sites": [["La", "2a", 0, 0, 0], ["Cr", "2c", 0, 0.5, 0.25], ["Mn", "2d", 0, 0.5, 0.75], ["C", "4e", 0, 0, 0.3474]], "relaxed_in": "r²SCAN", "starting_structure": "a calculated one from the Alexandria database"}, "values": {"magnetic_order": "ferrimagnetic", "kind_of_order_is_decided_in_this_method": true, "net_moment_μB_per_formula_unit": 1.21, "magnetisation_T": 0.21, "site_moments_μB": {"La": -0.07, "Cr": -0.99, "Mn": 2.26}, "spin_polarisation_at_fermi_level_percent": 12, "list_of_orders": [{"order": "the ground state's order (spins opposed in all of the Cr–Mn pairs at 2.47 Å, none of the Mn–Mn pairs at 3.49 Å and all of the Cr–Mn pairs at 5.49 Å)", "energy_meV_per_magnetic_atom": -16.0}, {"order": "spins opposed in all of the Cr–Mn pairs at 2.47 Å, none of the Mn–Mn pairs at 3.49 Å and half of the Cr–Mn pairs at 5.49 Å", "energy_meV_per_magnetic_atom": -8.1}, {"order": "spins opposed in none of the Cr–Mn pairs at 2.47 Å, none of the Mn–Mn pairs at 3.49 Å and all of the Cr–Mn pairs at 5.49 Å (1.2 μB on Cr)", "energy_meV_per_magnetic_atom": -3.2}, {"order": "parallel spins (1.3 μB on Cr)", "energy_meV_per_magnetic_atom": 0}]}, "ground_state": {"method": "r²SCAN", "program": "dft", "energy_above_hull_meV_per_atom": 92}, "notes_on_the_results": {"notes": ["By their coarse meshes of k-points, the list's energies can be several meV off.", "Spins are opposed in all of the Cr–Mn pairs at 2.43 Å and in none of the Cr–Cr pairs at 3.44 Å.", "This is the lowest state found from 17 collinear starts. The list's distances and energies, per Cr or Mn atom, are from rougher runs with fewer k-points, on the structure relaxed from parallel spins. With the two compared states relaxed and with the full k-points, this state lies 36 meV per Cr or Mn atom below parallel spins. The list leaves out further states, from +0.2 up.", "This order ends lower than in the list, after a relaxation that strains the crystal by up to 1.6% and shifts atoms by up to 0.07 Å."]}}